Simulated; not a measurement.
{"series": "Interstitials in monolayer MoS₂ under 4% biaxial tension", "what_changes": "what is put in", "about": "These values are gathered from the members' own records, and the series may have further members that aren't given here. A pair of members is compared in the methods that have both. The methods disagree on it if two put it in opposite orders, each by more than any stated margin, and it's otherwise too close to tell if one is within that margin. Signs are counted likewise. A percentage is null where the mean size is within the margin. Agreement between methods doesn't show that they're right.", "quantities": [{"quantity": "the neutral defect's formation energy, with every element from its own phase, in eV", "methods_and_checks": ["Plane-wave DFT, of single defects or pairs in free-standing monolayers, in cells of 72 to 252 sites at Γ, with no spin–orbit coupling. Each charge's lowest shape and spin was searched for, and charged cells are corrected to a lone defect. HSE06, r²SCAN+rVV10 and rev-vdW-DF2 are relaxed on their own lattices. The screened hybrid, whose exact exchange follows the sheet's screening, is a single point on HSE06's structure. X_Y is X on a site of Y, v a vacancy, ad an adatom and i an interstitial. The levels missed their lab check, by about 15% of the gap against 12 that were measured on substrates, and ordered those no better than chance. HSE06's type of doping was right in 24 of 26 cases. No formation energy was checked against a measurement."], "members": [{"member": "H_i", "note": "A carrier spreads over the cell, so this value depends on the cell's size. In r²SCAN+rVV10 it moves by +0.21 eV from Γ to the zone's boundary. At the charge 0 the same atoms were 0.2 eV lower as another defect, in HSE06, which isn't counted.", "HSE06": 1.42, "r²SCAN+rVV10": 1.28, "rev-vdW-DF2": 1.3}, {"member": "C_i", "note": "At the charge 0 the same atoms were 0.8 eV lower as another defect, in HSE06, which isn't counted.", "HSE06": 4.15, "r²SCAN+rVV10": 4.1, "rev-vdW-DF2": 3.88}, {"member": "S_i", "note": "At the charge 0 the same atoms were 3.5 eV lower as another defect, in HSE06, which isn't counted.", "HSE06": 4.54, "r²SCAN+rVV10": 4.35, "rev-vdW-DF2": 4.13}, {"member": "Ti_i", "note": "At the charge 0 the same atoms were 0.1 eV lower as another defect, in HSE06, which isn't counted.", "HSE06": 1.44, "r²SCAN+rVV10": 1.64, "rev-vdW-DF2": 1.9}, {"member": "Ni_i", "note": "Its reservoir is a metal that HSE06 suits poorly. At the charge 0 the same atoms were 1.9 eV lower as another defect, in HSE06, which isn't counted.", "HSE06": 3.24, "r²SCAN+rVV10": 3.51, "rev-vdW-DF2": 3.69}, {"member": "Mo_i", "HSE06": 2.79, "r²SCAN+rVV10": 2.72, "rev-vdW-DF2": 2.83}], "agreement": {"margin": 0.1, "all methods": {"on_each_member's_sign": {"agree": 6, "disagree": 0}, "on_each_pair's_order": {"agree": 14, "disagree": 0, "too_close_to_tell": 1}}, "r²SCAN+rVV10 against HSE06": {"on_each_member's_sign": {"agree": 6, "disagree": 0}, "on_each_pair's_order": {"agree": 14, "disagree": 0, "too_close_to_tell": 1}, "mean_difference": 0.00333, "mean_absolute_difference_as_percent_of_the_mean_size": 5.2, "mean_absolute_difference_in_changes_between_members_as_percent_of_their_mean_size": 13.8}, "rev-vdW-DF2 against HSE06": {"on_each_member's_sign": {"agree": 6, "disagree": 0}, "on_each_pair's_order": {"agree": 14, "disagree": 0, "too_close_to_tell": 1}, "mean_difference": 0.025, "mean_absolute_difference_as_percent_of_the_mean_size": 10.0, "mean_absolute_difference_in_changes_between_members_as_percent_of_their_mean_size": 27.6}}}, {"quantity": "the (+1/0) level, in eV above the middle of each method's own gap", "methods_and_checks": ["Plane-wave DFT, of single defects or pairs in free-standing monolayers, in cells of 72 to 252 sites at Γ, with no spin–orbit coupling. Each charge's lowest shape and spin was searched for, and charged cells are corrected to a lone defect. HSE06, r²SCAN+rVV10 and rev-vdW-DF2 are relaxed on their own lattices. The screened hybrid, whose exact exchange follows the sheet's screening, is a single point on HSE06's structure. X_Y is X on a site of Y, v a vacancy, ad an adatom and i an interstitial. The levels missed their lab check, by about 15% of the gap against 12 that were measured on substrates, and ordered those no better than chance. HSE06's type of doping was right in 24 of 26 cases. No formation energy was checked against a measurement."], "members": [{"member": "H_i", "note": "HSE06's gap is 1.29 eV. A carrier spreads over the cell, so this is a shallow, band-like level whose depth is mostly set by the cell's size, above all in the screened hybrid. In r²SCAN+rVV10 it moves by +0.20 eV from Γ to the zone's boundary. At the charge 0 the same atoms were 0.2 eV lower as another defect, in HSE06, which isn't counted.", "HSE06": 0.14, "screened hybrid": 0.15, "r²SCAN+rVV10": 0.01, "rev-vdW-DF2": 0.04}, {"member": "C_i", "note": "HSE06's gap is 1.29 eV. At the charge +1 the same atoms were 0.8 eV lower as another defect, in r²SCAN+rVV10's rough search, which isn't counted. At the charge 0 the same atoms were 0.8 eV lower as another defect, in HSE06, which isn't counted.", "HSE06": -0.71, "screened hybrid": -0.75, "r²SCAN+rVV10": -0.76, "rev-vdW-DF2": -0.85}, {"member": "S_i", "note": "HSE06's gap is 1.29 eV. At the charge 0 the same atoms were 3.5 eV lower as another defect, in HSE06, which isn't counted. This interstitial is highly metastable, and pushes one of the host's atoms off its site at only some charges. Each form is the lowest that stayed inside the sheet, so its levels and its stable and mid-gap charges may join different centres, and depend on which forms count.", "HSE06": -0.39, "screened hybrid": -0.41, "r²SCAN+rVV10": -0.48, "rev-vdW-DF2": -0.54}, {"member": "Ti_i", "note": "HSE06's gap is 1.29 eV. At the charge 0 the same atoms were 0.1 eV lower as another defect, in HSE06, which isn't counted.", "HSE06": -0.78, "screened hybrid": -0.74, "r²SCAN+rVV10": -0.75, "rev-vdW-DF2": -0.77}, {"member": "Ni_i", "note": "HSE06's gap is 1.29 eV. At the charge +1 the same atoms were 2.0 eV lower as another defect, in r²SCAN+rVV10's rough search, which isn't counted. At the charge 0 the same atoms were 1.9 eV lower as another defect, in HSE06, which isn't counted.", "HSE06": -0.59, "screened hybrid": -0.48, "r²SCAN+rVV10": -0.48, "rev-vdW-DF2": -0.42}, {"member": "Mo_i", "note": "HSE06's gap is 1.29 eV.", "HSE06": -0.46, "screened hybrid": -0.47, "r²SCAN+rVV10": -0.48, "rev-vdW-DF2": -0.52}], "agreement": {"margin": 0.1, "all methods": {"on_each_member's_sign": {"agree": 5, "disagree": 0, "too_close_to_tell": 1}, "on_each_pair's_order": {"agree": 11, "disagree": 1, "too_close_to_tell": 3}}, "screened hybrid against HSE06": {"on_each_member's_sign": {"agree": 6, "disagree": 0}, "on_each_pair's_order": {"agree": 11, "disagree": 0, "too_close_to_tell": 4}, "mean_difference": 0.015, "mean_absolute_difference_as_percent_of_the_mean_size": 7.5, "mean_absolute_difference_in_changes_between_members_as_percent_of_their_mean_size": 16.7}, "r²SCAN+rVV10 against HSE06": {"on_each_member's_sign": {"agree": 5, "disagree": 0, "too_close_to_tell": 1}, "on_each_pair's_order": {"agree": 11, "disagree": 0, "too_close_to_tell": 4}, "mean_difference": -0.025, "mean_absolute_difference_as_percent_of_the_mean_size": 14.0, "mean_absolute_difference_in_changes_between_members_as_percent_of_their_mean_size": 27.9}, "rev-vdW-DF2 against HSE06": {"on_each_member's_sign": {"agree": 5, "disagree": 0, "too_close_to_tell": 1}, "on_each_pair's_order": {"agree": 11, "disagree": 1, "too_close_to_tell": 3}, "mean_difference": -0.045, "mean_absolute_difference_as_percent_of_the_mean_size": 20.5, "mean_absolute_difference_in_changes_between_members_as_percent_of_their_mean_size": 36.7}}}, {"quantity": "the (0/-1) level, in eV above the middle of each method's own gap", "methods_and_checks": ["Plane-wave DFT, of single defects or pairs in free-standing monolayers, in cells of 72 to 252 sites at Γ, with no spin–orbit coupling. Each charge's lowest shape and spin was searched for, and charged cells are corrected to a lone defect. HSE06, r²SCAN+rVV10 and rev-vdW-DF2 are relaxed on their own lattices. The screened hybrid, whose exact exchange follows the sheet's screening, is a single point on HSE06's structure. X_Y is X on a site of Y, v a vacancy, ad an adatom and i an interstitial. The levels missed their lab check, by about 15% of the gap against 12 that were measured on substrates, and ordered those no better than chance. HSE06's type of doping was right in 24 of 26 cases. No formation energy was checked against a measurement."], "members": [{"member": "H_i", "note": "No such level was found in or near the gap."}, {"member": "C_i", "note": "HSE06's gap is 1.29 eV. At the charge -1 the carrier is lower when spread over the cell in r²SCAN+rVV10, where a higher state that holds it is counted. At the charge 0 the same atoms were 0.8 eV lower as another defect, in HSE06, which isn't counted. At the charge -1 the same atoms were 1.4 eV lower as another defect, in r²SCAN+rVV10's rough search, which isn't counted.", "HSE06": 0.9, "screened hybrid": 1.04, "r²SCAN+rVV10": 0.9, "rev-vdW-DF2": 1.15}, {"member": "S_i", "note": "HSE06's gap is 1.29 eV. At the charge -1, r²SCAN+rVV10 has another shape or spin than HSE06, and rev-vdW-DF2 starts from that. At the charge -1 the carrier is lower when spread over the cell in r²SCAN+rVV10, where a higher state that holds it is counted. At the charge 0 the same atoms were 3.5 eV lower as another defect, in HSE06, which isn't counted. At the charge -1 the same atoms were 2.6 eV lower as another defect, in r²SCAN+rVV10's rough search, which isn't counted. This interstitial is highly metastable, and pushes one of the host's atoms off its site at only some charges. Each form is the lowest that stayed inside the sheet, so its levels and its stable and mid-gap charges may join different centres, and depend on which forms count.", "HSE06": 0.78, "screened hybrid": 0.93, "r²SCAN+rVV10": 0.87, "rev-vdW-DF2": 0.94}, {"member": "Ti_i", "note": "HSE06's gap is 1.29 eV. At the charge 0 the same atoms were 0.1 eV lower as another defect, in HSE06, which isn't counted.", "HSE06": 0.61, "screened hybrid": 0.66, "r²SCAN+rVV10": 0.6, "rev-vdW-DF2": 0.69}, {"member": "Ni_i", "note": "HSE06's gap is 1.29 eV. At the charge 0 the same atoms were 1.9 eV lower as another defect, in HSE06, which isn't counted. At the charge -1 the same atoms were 1.7 eV lower as another defect, in r²SCAN+rVV10's rough search, which isn't counted.", "HSE06": 0.55, "screened hybrid": 0.53, "r²SCAN+rVV10": 0.45, "rev-vdW-DF2": 0.38}, {"member": "Mo_i", "note": "No such level was found in or near the gap."}], "agreement": {"margin": 0.1, "all methods": {"on_each_member's_sign": {"agree": 4, "disagree": 0}, "on_each_pair's_order": {"agree": 4, "disagree": 0, "too_close_to_tell": 2}}, "screened hybrid against HSE06": {"on_each_member's_sign": {"agree": 4, "disagree": 0}, "on_each_pair's_order": {"agree": 5, "disagree": 0, "too_close_to_tell": 1}, "mean_difference": 0.08, "mean_absolute_difference_as_percent_of_the_mean_size": 12.7, "mean_absolute_difference_in_changes_between_members_as_percent_of_their_mean_size": 49.2}, "r²SCAN+rVV10 against HSE06": {"on_each_member's_sign": {"agree": 4, "disagree": 0}, "on_each_pair's_order": {"agree": 4, "disagree": 0, "too_close_to_tell": 2}, "mean_difference": -0.005, "mean_absolute_difference_as_percent_of_the_mean_size": 7.0, "mean_absolute_difference_in_changes_between_members_as_percent_of_their_mean_size": 47.5}, "rev-vdW-DF2 against HSE06": {"on_each_member's_sign": {"agree": 4, "disagree": 0}, "on_each_pair's_order": {"agree": 5, "disagree": 0, "too_close_to_tell": 1}, "mean_difference": 0.08, "mean_absolute_difference_as_percent_of_the_mean_size": 23.2, "mean_absolute_difference_in_changes_between_members_as_percent_of_their_mean_size": 109.8}}}]}